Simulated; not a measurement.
{"formula": "LiGe", "space_group": "I4_1/a", "property": "surface energy and work function", "of": {"face": "(1 1 0)", "termination": "Li, with Ge at 0.25 Å beneath it as cut"}, "method": {"name": "r²SCAN on a slab", "program": "dft", "known_error": "In our r²SCAN tests, work functions were 0.2 eV too low on average and up to 0.7 (37 faces of 16 crystals), and five elements' mean surface energies within 21% of measurement; compounds' are untested."}, "notes": ["The surface stress is rough: in our test on one face of a metal, it went from 0.8 to 1.9 N/m with the mesh and the thickness.", "The cut breaks 20.2 Li–Ge (2.66 to 3.02 Å), 5.0 Ge–Ge (2.54 Å) and 5.0 Li–Li (3.05 Å) bonds per nm², besides 10.1 Li–Li (3.13 to 3.18 Å) contacts, for the two new faces together.", "The slab is bare and stoichiometric. A learned potential (PET-OMat) chose its cut and starting positions, from which r²SCAN relaxed it. A reconstruction may have been missed, and no other thickness was tried."], "values": {"surface_energy_J_per_m2": 0.62, "work_function_eV": 3.75, "tensile_surface_stress_averaged_over_directions_N_per_m": 1.2, "outer_atoms_move_out_from_slab_middle_A": {"Li": -0.08}}, "structure": {"origin_choice": 2, "cell": {"a": 9.741, "c": 5.757}, "sites": [["Li", "16f", 0.0796, 0.115, 0.428], ["Ge", "16f", 0.1072, 0.0516, 0.891]], "relaxed_in": "r²SCAN", "starting_structure": "a measured one from the Crystallography Open Database", "slab": {"atoms": 32, "thickness_A": 13.8, "surface_cell": {"a": 5.76, "b": 7.46, "gamma": 67.3}}}, "ground_state": {"method": "r²SCAN", "program": "dft", "energy_above_hull_meV_per_atom": 0, "magnetic_order": "none"}, "run_times": {"this_property": ["The learned potential PET-OMat, first guess at the structure, which DFT may not use (16 atoms): 17 s on 4 vCPUs (AMD EPYC).", "The learned potential PET-OMat, screening and relaxations of candidate slabs, 3 runs (at most 112 atoms): from 82 s (1 face) to 4.5 min (14 faces) on 16 vCPUs (AMD EPYC), summing to 7.8 min.", "r²SCAN relaxation in a fixed cell, 4 runs (cell with vacuum): from 54 s (32 atoms, 49 k-points, 7 steps) to 4.1 min (96 atoms, 15 k-points, 7 steps) on 16 vCPUs (AMD EPYC), summing to 7.4 min.", "r²SCAN single point, 8 runs: from 22 s (16 atoms, 10×10×10 k-mesh) to 3.6 min (96 atoms, 32 k-points, cell with vacuum) on 16 vCPUs (AMD EPYC), summing to 10 min.", "Together these used 6.8 vCPU-hours.", "These runs were for 4 cuts of its faces together."]}}